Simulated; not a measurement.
{"title": "SnH₂* → SnH* + H*, bridging the two atoms of one dimer (Si and Si) on Si₀.₅Ge₀.₅(001)-2×1, strained to the lattice of Si (−2.0%)", "sort": "decomposition of an adsorbed fragment", "process": "epitaxy on Si₀.₅Ge₀.₅ from the vapour, or its doping, pretreatment or contamination", "equation": "SnH₂* → SnH* + H*", "surface": "Si₀.₅Ge₀.₅(001)-2×1, strained to the lattice of Si (−2.0%): rows of dimers, eight to a cell. It is clean but for the reacting site. The site is the two atoms of one dimer (Si and Si), which the group bridges. In the equation, * marks a group on the surface.", "series": [{"series": "decomposition of an adsorbed fragment, as the reaction changes (crystal: Si₀.₅Ge₀.₅; face: (001)-2×1; cover of the other sites: none; strain: that of growth on Si; bridging the two atoms of one dimer (Si and Si))", "what_changes": "the reaction", "here": "SnH₂* → SnH* + H*"}, {"series": "decomposition of an adsorbed fragment, as the crystal changes (reaction: SnH₂* → SnH* + H*; face: (001)-2×1; cover of the other sites: none; strain: that of growth on Si; bridging the two atoms of one dimer (Si and Si))", "what_changes": "the crystal", "here": "Si₀.₅Ge₀.₅"}, {"series": "decomposition of an adsorbed fragment, as the site changes (reaction: SnH₂* → SnH* + H*; crystal: Si₀.₅Ge₀.₅; face: (001)-2×1; cover of the other sites: none; strain: that of growth on Si)", "what_changes": "the site", "here": "bridging the two atoms of one dimer (Si and Si)"}], "method": {"slab": "The slab has 7 atomic layers, and was built, before its strain, at the weighted mean of the r²SCAN+rVV10 lattice constants of Si and Ge. Its atoms are in one fixed random arrangement, apart from the site's, and other arrangements would give other values. Its lowest two layers are held, as is the underside's ending of H. The top's reconstruction and cover were chosen, and weren't tested against others. For this record DFT relaxed all but the 64 held atoms of the slab's 147 (SnGe₅₅Si₅₇H₃₄), in a periodic cell of 15.37 by 15.37 Å at 90° (2.36 nm²) that is 25 Å high.", "dft": "Plane-wave PAW DFT in our DFT code, with a cutoff of 510 eV (around which the plane waves fade out), the single k-point (0.25, 0.25), Gaussian smearing of 0.02 eV and a dipole correction. Structures were converged on r²SCAN+rVV10's own forces, to 0.03 eV/Å unless a doubt says otherwise, by our optimiser, in which a learned potential only chooses the next point. Each energy is then a single point with a search for lower electronic states, magnetic ones included. The values in HSE06-D3(BJ), rev-vdW-DF2 and RPBE are such single points on r²SCAN+rVV10's structures, and not those methods' own minima or saddles. RPBE has no dispersion term, so can put a state that dispersion binds, as it does a large adsorbed molecule, far too high.", "search": "Paths were searched with the potential PET-MAD (PET-MAD-S 1.6, learned from r²SCAN without spin), with D3(BJ) added. From 4 choices of reacting atoms it relaxed 100 poses with the bonds half made, tried to climb from 8 of them to saddles, and drove the bonds from 10 other starts, and found 14 paths, repeats included. The choices were of these sorts: the group's H moves to a surface Ge atom that is two bonds from its site; the group's H moves to a surface Si atom that is two bonds from its site. 6 of the lowest paths were then tried in DFT. The record gives one that runs downhill from the gas if there is one, and otherwise the lowest, preferring those without side reactions. Each saddle has a negative curvature in DFT, and was followed down on both sides. A lower path, or another reaction altogether, may exist.", "zero_point_terms": "They are harmonic, from the vibrations of 9 atoms at and around the reacting bonds, with all the others held. Each is for r²SCAN+rVV10's own states, and needn't suit a method whose value is between others.", "warnings": "The optimiser's points go through the program's interface for dynamics, which can warn of a trajectory's energy whenever the search jumps to an unrelated structure. A real change of electronic state at a given structure shows against its single point, and is then listed as a doubt."}, "known_errors": ["This sort of step missed our check against measurements. Against a barrier that we estimated from the measured lifetime of SiH₃ on Si(001) and an assumed prefactor, with zero-point terms added and the lowest of our mechanisms, r²SCAN+rVV10 was 0.34 eV too low (36% of its size). On the same structures the error was 0.34 eV (37%) in HSE06-D3(BJ), 0.53 eV (56%) in rev-vdW-DF2, 0.40 eV (43%) in RPBE.", "In 94 random steps of this kind, a second search with two to four times the tries found a path more than 0.1 eV lower, or one with no barrier, in 6, where barriers averaged 1.0 eV. Six slower ones hadn't ended, and neither search can find a mechanism that wasn't among its routes.", "On our structures, mostly of non-metals, VASP's single points repeated 133 of r²SCAN+rVV10's barriers to 0.008 eV on average (1% of their mean size), and 159 reaction energies to 0.012 eV (1%). A finer k-mesh moved such values by under 0.01 eV on average (under 1%), and by 0.17 eV at most.", "Energies are electronic ones, extrapolated to no smearing, with no zero-point, thermal or entropy terms and no spin–orbit coupling. They hold for this slab and coverage, and the slab's size wasn't varied for this case."], "doubts": ["Some of these results are doubtful; see the notes after them."], "reacting_bonds": {"site_and_mechanism": "the group's H moves to a surface Si atom that is two bonds from its site", "bonds_to_form": ["H146–Si15"], "bonds_to_break": ["Sn145–H146"]}, "outcome": "One saddle was found on the path.", "values": [{"quantity": "barrier", "definition": "The energy of the saddle less that of the surface before the step.", "eV": {"r²SCAN+rVV10": 0.46, "HSE06-D3(BJ)": 0.54, "rev-vdW-DF2": 0.31, "RPBE": 0.4}, "agreement": "The slab's 3 methods with dispersion span 0.23 eV, or 50% of r²SCAN+rVV10's value.", "zero_point_term_to_add_eV": {"r²SCAN+rVV10": -0.07}}, {"quantity": "reverse barrier", "definition": "The energy of the saddle less that of the path's end.", "eV": {"r²SCAN+rVV10": 1.18, "HSE06-D3(BJ)": 1.13, "rev-vdW-DF2": 1.04, "RPBE": 1.07}, "agreement": "The slab's 3 methods with dispersion span 0.14 eV, or 12% of r²SCAN+rVV10's value.", "zero_point_term_to_add_eV": {"r²SCAN+rVV10": -0.09}}, {"quantity": "reaction energy", "definition": "The energy of the path's end less that of the surface before the step. It's negative where the step releases energy. The product is the minimum in which this path ends, and may not be the lowest.", "eV": {"r²SCAN+rVV10": -0.72, "HSE06-D3(BJ)": -0.59, "rev-vdW-DF2": -0.73, "RPBE": -0.67}, "agreement": "The slab's 3 methods with dispersion agree on the sign, and span 0.14 eV, or 19% of r²SCAN+rVV10's value. RPBE, without dispersion, has the same sign as r²SCAN+rVV10.", "zero_point_term_to_add_eV": {"r²SCAN+rVV10": 0.03}}], "rate_constants": {"about": "log₁₀ of rates in s⁻¹ over one saddle at one site, by harmonic transition-state theory. Each takes its method's energies, and r²SCAN+rVV10's quantum vibrations of the atoms that the zero-point terms cover, with those under 50 cm⁻¹ raised to that. The spread is that of the methods with dispersion. It isn't the whole error, since tunnelling, other paths, anharmonic motion and the other atoms' entropy are left out. None is given where a barrier is too low for the theory, or from a molecule that the method binds by under 3kT. They haven't been checked against measurements, and aren't rates of growth or etching.", "tables": [{"of": "From the surface before the step over the saddle.", "rates": [{"celsius": 400, "log10_per_second": {"r²SCAN+rVV10": 9.6, "HSE06-D3(BJ)": 9.0, "rev-vdW-DF2": 10.8, "RPBE": 10.1}, "spread_in_decades": 1.8}, {"celsius": 600, "log10_per_second": {"r²SCAN+rVV10": 10.4, "HSE06-D3(BJ)": 9.9, "rev-vdW-DF2": 11.2, "RPBE": 10.7}, "spread_in_decades": 1.3}, {"celsius": 800, "log10_per_second": {"r²SCAN+rVV10": 10.8, "HSE06-D3(BJ)": 10.4, "rev-vdW-DF2": 11.5, "RPBE": 11.1}, "spread_in_decades": 1.1}, {"celsius": 1000, "log10_per_second": {"r²SCAN+rVV10": 11.1, "HSE06-D3(BJ)": 10.8, "rev-vdW-DF2": 11.7, "RPBE": 11.4}, "spread_in_decades": 0.9}]}, {"of": "Backwards from the path's end over the saddle.", "rates": [{"celsius": 400, "log10_per_second": {"r²SCAN+rVV10": 4.7, "HSE06-D3(BJ)": 5.1, "rev-vdW-DF2": 5.8, "RPBE": 5.5}, "spread_in_decades": 1.1}, {"celsius": 600, "log10_per_second": {"r²SCAN+rVV10": 6.7, "HSE06-D3(BJ)": 7.0, "rev-vdW-DF2": 7.5, "RPBE": 7.3}, "spread_in_decades": 0.8}, {"celsius": 800, "log10_per_second": {"r²SCAN+rVV10": 7.9, "HSE06-D3(BJ)": 8.1, "rev-vdW-DF2": 8.5, "RPBE": 8.4}, "spread_in_decades": 0.6}, {"celsius": 1000, "log10_per_second": {"r²SCAN+rVV10": 8.7, "HSE06-D3(BJ)": 8.9, "rev-vdW-DF2": 9.3, "RPBE": 9.1}, "spread_in_decades": 0.6}]}]}, "notes": ["A separate search over sites and conformers found no product of this equation alone that lies more than 0.05 eV below this path's.", "Some of this surface's bare mixed dimers have Si up, as a row's tilts were started alternating. ", "HSE06-D3(BJ)'s values are less sure, since the program warned of the surface before the step, the saddle and the path's end (dispersion reference change)."], "states": {"about": "All of these are r²SCAN+rVV10's, unless a key names another method. An atom's number is its place in the cell, and a bonded neighbour is any atom within about 1.3 times the sum of the covalent radii, which at a saddle can be a mere contact. Energies count from the surface before the step, with any arriving gas far away. An imaginary wavenumber is from DFT's curvature along a direction that the optimiser's model gave, so its size is a lower limit. Stiff vibrations are the harmonic ones above 1300 cm⁻¹, of the atoms around the reacting bonds alone. Bader's charges are left out where their basins were doubtful, and on a slab with covalent bonds between like atoms, where their signs can mislead. Löwdin's are on another scale, and are too positive by the electrons that their orbitals miss, as their mean shows. A slab's gap and edges are those of the whole thin slab at its k-points, surface states and underside included, so they aren't the material's own. Those points omit Γ, so they can overstate even the slab's gap, and serve only to compare states. The dipole is the whole cell's, and is positive where its positive end is on top.", "in_order": [{"state": "the surface before the step", "is": "a minimum", "energy_eV": 0.0, "lengths_Å": {"H146–Si15": 3.94, "Sn145–H146": 1.71}, "stiff_vibrations_per_cm": [1889, 1913], "bonded_neighbours_Å": {"Si15": "Si31 2.38, Si27 2.38, Ge16 2.39", "Sn145": "H146 1.71, H147 1.71, Si12 2.58, Si11 2.58", "H146": "Sn145 1.71"}, "loewdin_charges_e": {"Si15": -0.12, "Sn145": 0.42, "H146": -0.06, "mean of all atoms": 0.04}, "gap_eV": {"r²SCAN+rVV10": 0.81, "HSE06-D3(BJ)": 1.2}, "band_edges_from_the_vacuum_eV": {"r²SCAN+rVV10": {"highest_filled": -5.14, "lowest_empty": -4.32}, "HSE06-D3(BJ)": {"highest_filled": -5.29, "lowest_empty": -4.09}}, "dipole_e_Å": -0.04}, {"state": "the path's start", "is": "a minimum", "energy_eV": 0.01, "lengths_Å": {"H146–Si15": 4.34, "Sn145–H146": 1.71}}, {"state": "the saddle", "is": "a saddle", "energy_eV": 0.46, "lengths_Å": {"H146–Si15": 1.98, "Sn145–H146": 1.87}, "angles_deg": {"Sn145–H146–Si15": 133}, "imaginary_wavenumber_per_cm": 166, "stiff_vibrations_per_cm": [1816], "bonded_neighbours_Å": {"Si15": "Si27 2.35, Si31 2.36, Ge16 2.46", "Sn145": "H147 1.72, H146 1.87, Si11 2.57, Si12 2.64", "H146": "Sn145 1.87"}, "loewdin_charges_e": {"Si15": 0.25, "Sn145": 0.46, "H146": -0.1, "mean of all atoms": 0.03}, "gap_eV": {"r²SCAN+rVV10": 0.67, "HSE06-D3(BJ)": 1.03}, "dipole_e_Å": 0.02}, {"state": "the path's end", "is": "a minimum", "energy_eV": -0.72, "lengths_Å": {"H146–Si15": 1.49, "Sn145–H146": 3.51}, "stiff_vibrations_per_cm": [1770, 2146], "bonded_neighbours_Å": {"Si15": "H146 1.49, Si31 2.32, Si27 2.32, Ge16 2.43", "Sn145": "H147 1.74, Si12 2.56, Si11 2.78, Ge16 2.82", "H146": "Si15 1.49"}, "loewdin_charges_e": {"Si15": 0.17, "Sn145": 0.37, "H146": -0.05, "mean of all atoms": 0.03}, "gap_eV": {"r²SCAN+rVV10": 0.78, "HSE06-D3(BJ)": 1.15}, "dipole_e_Å": -0.04, "other_bonds_since_the_reactants": "Ge16–Sn145 formed"}]}, "structures": {"about": "Positions in Å of the reacting groups and the atoms that hold them, with the vacuum along +z. The slab is periodic in its plane, so two bonded atoms may be printed a cell apart. The minima and saddles are r²SCAN+rVV10's.", "the path's start": "Si11 8.43 7.73 15.25; Si12 10.84 7.78 15.23; Si15 8.86 11.55 14.85; Ge16 11.12 11.61 15.67; Si27 7.83 9.63 14.04; Si31 7.82 13.44 14.01; Sn145 9.66 7.83 17.51; H146 9.61 9.26 18.45; H147 9.66 6.42 18.48", "the saddle": "Si11 8.31 7.68 15.12; Si12 10.71 7.90 15.20; Si15 8.83 11.39 15.09; Ge16 11.22 11.62 15.65; Si27 7.82 9.60 13.94; Si31 7.84 13.31 14.12; Sn145 9.28 8.66 17.28; H146 8.72 10.36 16.78; H147 9.15 8.32 18.97", "the path's end": "Si11 8.55 7.94 15.35; Si12 10.92 7.76 15.12; Si15 8.32 11.53 15.16; Ge16 10.73 11.35 15.38; Si27 7.82 9.64 13.92; Si31 7.79 13.44 13.97; Sn145 10.26 9.19 17.14; H146 7.69 11.49 16.52; H147 10.21 8.98 18.87"}, "notes_on_the_results": {"doubts": ["A bare Si–Ge dimer tilts the other way in one of the two states of the barrier. "]}, "run_times": ["relaxations with the learned potential PET-MAD and D3(BJ) (147 atoms): 46 s on 8 vCPUs (AMD EPYC).", "r²SCAN+rVV10 relaxation in our DFT code, with the learned potential PET-MAD choosing the steps, 16 runs (147 to 149 atoms): 76 to 715 s each on 16 vCPUs (AMD EPYC, Intel Xeon).", "r²SCAN+rVV10 single point in our DFT code, with a search for lower electronic states, 18 runs (147 atoms): 134 to 1,327 s each on 16 vCPUs (AMD EPYC, Intel Xeon).", "search for the step's paths with the learned potential PET-MAD and D3(BJ) (147 atoms): 650 s on 16 vCPUs (AMD EPYC).", "r²SCAN+rVV10 search for saddles and their ends in our DFT code, with the learned potential PET-MAD choosing the steps (147 atoms): 3,342 s on 16 vCPUs (Intel Xeon).", "rev-vdW-DF2 single point in our DFT code, with a search for lower electronic states (147 atoms): 197 s on 16 vCPUs (Intel Xeon).", "RPBE single point in our DFT code, with a search for lower electronic states (147 atoms): 195 s on 16 vCPUs (AMD EPYC).", "HSE06-D3(BJ) single point in our DFT code, with a search for lower electronic states (147 atoms): 32 s on one H100.", "rev-vdW-DF2 single points on 2 structures in our DFT code, with a search for lower electronic states (147 atoms): 323 s on 16 vCPUs (AMD EPYC).", "RPBE single points on 2 structures in our DFT code, with a search for lower electronic states (147 atoms): 216 s on 16 vCPUs (AMD EPYC).", "HSE06-D3(BJ) single points on 2 structures in our DFT code, with a search for lower electronic states (147 atoms): 62 s on one H100.", "r²SCAN+rVV10 force constants by finite differences in our DFT code, 3 runs (147 atoms): 914 to 2,450 s each on 16 vCPUs (AMD EPYC, Intel Xeon).", "search for the lowest product with the learned potential PET-MAD and D3(BJ) (147 atoms): 305 s on 16 vCPUs (AMD EPYC)."]}